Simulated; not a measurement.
{"formula": "CsUO3", "space_group": "Pm-3m", "property": "band gap", "method": {"name": "HSE06, without phonons or spin–orbit coupling", "program": "dft", "known_error": "We have no test on such magnets, and in our tests on four magnetic dioxides of actinides HSE06 missed the measured gap by 0.3 eV on average."}, "notes": ["Whether the gap is direct is judged in the zone of the magnetic cell, which is twice as large as the crystal's primitive cell and folds its bands.", "Spin–orbit coupling, which is left out, splits a partly filled f shell, and may change this gap markedly.", "The remaining notes are on the crystal's structure and ground state.", "The ground state's moments on uranium are the spins alone, without the orbital moments that spin–orbit coupling brings. The real moments on uranium, and their order, may be quite different, or they may vanish.", "r²SCAN+U can choose the wrong magnetic order, or give one to a crystal that really has none."], "values": {"band_gap_eV": 3.7, "gap_type": "indirect", "least_direct_gap_eV": 3.73, "band_gap_with_spin_orbit_eV": null, "sizes_of_the_largest_moments_within_atomic_spheres_μB": {"U": 0.93}}, "structure": {"cell": {"a": 4.39}, "sites": [["Cs", "1a", 0, 0, 0], ["U", "1b", 0.5, 0.5, 0.5], ["O", "3c", 0, 0.5, 0.5]], "relaxed_in": "r²SCAN+U (U = 1 eV on uranium)", "starting_structure": "a calculated one from the Materials Project"}, "ground_state": {"method": "r²SCAN+U", "program": "dft", "energy_above_hull_meV_per_atom": 0, "band_gap_eV": 2.38, "band_gap_with_spin_orbit_eV": 1.96, "magnetic_order": "antiferromagnetic"}, "notes_on_the_results": {"notes": ["HSE06 with spin–orbit coupling isn't set up here for magnets. The change that the coupling makes in r²SCAN+U would leave a gap of 3.28 eV, but what it does to this partly filled shell there needn't hold in HSE06."]}, "run_times": {"this_property": ["HSE06 single point, 2 runs (10 atoms, 4×4×4 k-mesh, spin-polarised): 28 to 42 s each on 16 vCPUs (Intel Xeon).", "PBEsol+U single point, 2 runs (10 atoms, 16 k-points, spin-polarised): 3 to 5 s each on 4 vCPUs.", "PBEsol+U search for the lowest filling of the orbitals (10 atoms, 16 k-points, spin-polarised, light settings): 11 s on 4 vCPUs (AMD EPYC).", "Together these used 20 vCPU-minutes."]}}